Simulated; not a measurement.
{"reaction": "Si(OMe)4 + HF → SiF(OMe)3 + MeOH", "what": "Exchange of OMe in tetramethoxysilane with HF, in the gas", "ligands": {"OMe": "methoxo"}, "about": "Each species is calculated as one uncharged molecule in vacuum, in its lowest form found, whatever its form in a real solid, liquid or vapour. Molecules are chosen to fill series, and some have never been made.", "series": ["Exchange of OMe in M(OMe)4 with HF, in the gas", "Exchange of X in Si(OMe)3X with HF, in the gas", "Exchange of X in SiX4 with HF, in the gas", "Exchange of OMe in Si(OMe)3Z with HF, in the gas", "Exchange of OMe in Si(OMe)4 with a co-reactant, in the gas"], "method": {"program": "The DFT code, in Gaussian basis sets, with all electrons and scalar relativity (X2C).", "structures": "Shapes, conformers and spins were searched with the learned potential OrbMol-v2. The lowest few of each spin were then relaxed in PBE0-D3(BJ), which also gave the harmonic vibrations. That used x2c-TZVPPall on C and H, and the energies' basis on other atoms.", "energies": "Single points on those structures, each with a search for lower electronic states, in x2c-TZVPPall (quadruple zeta from K on) with added diffuse functions, and with no counterpoise correction. Open shells are unrestricted, and so is a singlet where that lowers it. Each species has the spin that is lowest in ωB97M-V, which is the main method. ωB97M(2) is a double hybrid.", "CCSD(T)": "On restricted Hartree–Fock orbitals, in x2c-TZVPPall, plus MP2's change on going to x2c-QZVPPall with added diffuse functions. Hf to Hg instead have cc-pwCVTZ-PP and cc-pwCVQZ-PP, with core potentials. The valence is correlated, with any shells just under it, and the rest is frozen. It isn't extrapolated to a complete basis.", "thermal_terms": "An ideal gas at 1 bar, of rigid rotors with PBE0-D3(BJ)'s unscaled harmonic vibrations. The entropy of modes under about 100 cm⁻¹ is damped by Grimme's formula. Only one conformer counts, so entropies and free energies of floppy molecules are rough. All the methods share these terms, and the spin–orbit shift.", "charges_and_bond_orders": "Intrinsic charges and spin populations come from the DFT code's own form of intrinsic atomic orbitals, and bond orders are Wiberg–Mayer indices in similar orbitals.", "spin_orbit_coupling": "Only degenerate radicals' first-order lowering is counted, from their PBE0 orbitals, or for a free atom from the DFT code's built-in PBE atom."}, "check_against_measurements": "This reaction counts as unchecked, as the check had too few cases like it. On 30 measured exchange enthalpies (nearly all the mean, per ligand, of replacing all of a centre's halides, methyls or hydrides with HF or water), ωB97M-V is off by a mean of 5 kJ/mol (11%), and passes the marks that were set beforehand.", "check_of_the_search": "Of 139 random reactions that were searched again, with 2.5 times the effort and other random starts, 0 of 263 species and 2 of 32 saddles came out over 4 kJ/mol lower. The largest fall in a barrier was 41 kJ/mol (13%). The reaction enthalpies moved by a mean of 0.1 kJ/mol (0.04%). That leaves out 1 whose repeat hadn't ended.", "products_less_reactants": {"enthalpy_at_298_K_kJ_per_mol": {"ωB97M-V": -35.7, "PBE0-D3(BJ)": -35.0, "r²SCAN-D4": -38.9, "ωB97M(2)": -34.9, "CCSD(T)": -34.6}, "agreement": "The 5 values agree on its sign. They span 4 kJ/mol, or 12% of ωB97M-V's.", "its_parts_kJ_per_mol": {"ωB97M-V electronic energy": -38.3, "spin–orbit shift": 0.0, "PBE0-D3(BJ) zero-point energy": 5.8, "heating to 298 K": -3.1}, "PBE0-D3(BJ)_entropy_at_298_K_J_per_mol_K": 26, "ωB97M-V_Gibbs_energy_at_1_bar_kJ_per_mol": {"298 K": -43, "500 K": -50, "700 K": -56}, "D3(BJ)_dispersion's_part_of_PBE0's_value_kJ_per_mol": 6.9}, "barrier": {"path": "One step, in the reactant's spin, in which one molecule of the co-reactant binds to the centre, and passes a hydrogen to the leaving ligand's donor atom. No other mechanism was searched, and one may be faster. Any complex of the two reactants isn't calculated here. Where a Lewis acid meets a base such as NH3 or H2O, the barrier from their complex can be higher by 100 kJ/mol or more.", "search": "It's the lowest found in 40 tries with the learned potential OrbMol-v2, refined in PBE0-D3(BJ). Only the potential's own saddle, which lies close by, was followed downhill to both sides.", "check_against_measurements": "This kind of step is unchecked, as the check had no such case. A check on 9 measured activation energies (of β-hydride elimination from alkyls of B, Al and Ga, and of the decay of SiH4, Si2H6 and GeH4) missed its marks, as only 5 gave a saddle in PBE0. With ωB97M-V added for such saddles, 9 of the same cases give one, and ωB97M-V is off by a mean of 10 kJ/mol (6.3%), and most on Si2H6, whose saddle lies under its products. Its changes between like molecules are 83% off, and too few are clear for a verdict.", "from_the_separate_reactants_to_the_saddle_without_tunnelling": {"enthalpy_at_298_K_kJ_per_mol": {"ωB97M-V": 50.4, "PBE0-D3(BJ)": 51.3, "r²SCAN-D4": 41.5, "ωB97M(2)": 55.7, "CCSD(T)": 60.3}, "agreement": "The 5 values agree on its sign. They span 19 kJ/mol, or 37% of ωB97M-V's.", "its_parts_kJ_per_mol": {"ωB97M-V electronic energy": 51.5, "spin–orbit shift": 0.0, "PBE0-D3(BJ) zero-point energy": 6.1, "heating to 298 K": -7.2}, "PBE0-D3(BJ)_entropy_at_298_K_J_per_mol_K": -152, "ωB97M-V_Gibbs_energy_at_1_bar_kJ_per_mol": {"298 K": 96, "500 K": 125, "700 K": 155}, "D3(BJ)_dispersion's_part_of_PBE0's_value_kJ_per_mol": -6.7}, "saddle_in_PBE0-D3(BJ)": {"imaginary_wavenumber_cm⁻¹": 470, "breaking": [{"bond": "F–H", "length_Å": 1.265, "order": 0.27}, {"bond": "Si–O", "length_Å": 1.771, "order": 0.52}], "forming": [{"bond": "O–H", "length_Å": 1.091, "order": 0.52}, {"bond": "Si–F", "length_Å": 2.06, "order": 0.25}], "moving_hydrogen's_intrinsic_charge_e": 0.43, "centre's_intrinsic_charge_e": 1.81, "atoms_Å": "Si 0.000 0.000 0.000; C 2.359 0.303 1.219; O 1.586 0.434 0.053; H 2.388 -0.737 1.561; H 3.377 0.625 0.995; H 1.966 0.928 2.027; C -1.988 1.155 1.512; O -0.657 1.019 1.073; H -1.976 1.780 2.406; H -2.438 0.191 1.758; H -2.604 1.632 0.749; C 0.843 0.063 -2.706; O -0.109 0.444 -1.711; H 0.888 -1.023 -2.794; H 0.533 0.508 -3.649; H 1.810 0.449 -2.400; C -0.901 -2.502 0.687; O 0.109 -1.589 0.329; H -0.424 -3.466 0.870; H -1.643 -2.606 -0.103; H -1.411 -2.191 1.603; F -1.884 -0.345 -0.758; H -1.129 0.055 -1.690"}}, "rates": {"method": "Transition-state theory for this one path, with no tunnelling or recrossing, for a free precursor molecule in 100 Pa of the co-reactant. It's capped where the step or its reverse would outrun the collisions of hard spheres 5 Å across. Where the two bind by over about 90 kJ/mol, most of the precursor can be held as their complex, and reacts more slowly than this. It's the forward rate alone, in the high-pressure limit, so a small molecule at a reactor's pressure can be far slower, and a surface far faster. The rates aren't checked against measurements, and an error of 10 kJ/mol changes one 8-fold at 300 °C. The methods share their entropies, whose error can be tenfold too, and isn't in the spread.", "200 °C": {"log10_of_the_rate_per_s": {"ωB97M-V": -3.4, "PBE0-D3(BJ)": -3.5, "r²SCAN-D4": -2.4, "ωB97M(2)": -4.0, "CCSD(T)": -4.5}, "spread_across_methods_in_powers_of_ten": 2.1, "in_ωB97M-V": {"set_by": "the saddle", "ΔH_kJ_per_mol": 49, "log10_of_the_prefactor_of_exp(−ΔH/RT)_per_s": 2.0}}, "300 °C": {"log10_of_the_rate_per_s": {"ωB97M-V": -2.3, "PBE0-D3(BJ)": -2.4, "r²SCAN-D4": -1.5, "ωB97M(2)": -2.8, "CCSD(T)": -3.2}, "spread_across_methods_in_powers_of_ten": 1.7, "in_ωB97M-V": {"set_by": "the saddle", "ΔH_kJ_per_mol": 49, "log10_of_the_prefactor_of_exp(−ΔH/RT)_per_s": 2.1}}, "400 °C": {"log10_of_the_rate_per_s": {"ωB97M-V": -1.6, "PBE0-D3(BJ)": -1.6, "r²SCAN-D4": -0.9, "ωB97M(2)": -2.0, "CCSD(T)": -2.3}, "spread_across_methods_in_powers_of_ten": 1.5, "in_ωB97M-V": {"set_by": "the saddle", "ΔH_kJ_per_mol": 49, "log10_of_the_prefactor_of_exp(−ΔH/RT)_per_s": 2.2}}}, "species": [{"species": "Si(OMe)4", "name": "tetramethoxysilane", "formula": "C4H12O4Si", "spin": "singlet", "starts_relaxed": {"by the learned potential": 32, "by DFT, until clearly higher": 1}, "in_PBE0-D3(BJ)": {"bonds_to_the_centre": [{"ligand": "OMe", "count": 4, "distances_Å": {"Si–O": 1.625}, "bond_order": 0.77, "relaxed_force_constant_N_per_m": 496, "ligand's_intrinsic_charge_e": -0.46}], "angles_degrees": {"O–Si–O": [107, 114]}, "centre's_charge_e": {"intrinsic": 1.83, "Bader": 3.27}, "dipole_moment_D": 0.0, "highest_filled_level_eV": -8.13, "orbital_gap_eV": 7.99, "zero_point_energy_kJ_per_mol": 451.4, "entropy_at_298_K_J_per_mol_K": 476, "strongest_harmonic_infrared_bands_[cm⁻¹,km/mol]": [[868, 283], [1152, 898], [1219, 412], [3028, 244], [3096, 116]], "atoms_Å": "Si 0.000 0.000 0.000; C 2.254 0.524 1.354; O 1.436 0.727 0.223; H 2.521 -0.530 1.464; H 3.165 1.108 1.223; H 1.755 0.857 2.269; C -1.751 1.790 0.959; O -1.168 0.507 1.010; H -2.524 1.841 1.726; H -2.206 1.977 -0.017; H -1.010 2.571 1.156; C 0.329 0.212 -2.653; O -0.486 0.353 -1.510; H 0.615 -0.832 -2.810; H -0.240 0.552 -3.518; H 1.237 0.815 -2.566; C -0.832 -2.526 0.340; O 0.218 -1.586 0.277; H -0.401 -3.501 0.571; H -1.360 -2.596 -0.615; H -1.551 -2.262 1.120"}}, {"species": "HF", "name": "hydrogen fluoride", "formula": "HF", "smiles": "F", "spin": "singlet"}, {"species": "SiF(OMe)3", "name": "fluorotrimethoxysilane", "formula": "C3H9FO3Si", "spin": "singlet", "starts_relaxed": {"by the learned potential": 32, "by DFT, until clearly higher": 3}, "in_PBE0-D3(BJ)": {"bonds_to_the_centre": [{"ligand": "F", "count": 1, "distances_Å": {"Si–F": 1.598}, "bond_order": 0.64, "relaxed_force_constant_N_per_m": 505, "ligand's_intrinsic_charge_e": -0.57}, {"ligand": "OMe", "count": 3, "distances_Å": {"Si–O": 1.613}, "bond_order": 0.79, "relaxed_force_constant_N_per_m": 526, "ligand's_intrinsic_charge_e": -0.45}], "angles_degrees": {"F–Si–O": [109], "O–Si–O": [110]}, "centre's_charge_e": {"intrinsic": 1.91, "Bader": 3.29}, "dipole_moment_D": 0.15, "highest_filled_level_eV": -8.54, "orbital_gap_eV": 8.4, "zero_point_energy_kJ_per_mol": 346.8, "entropy_at_298_K_J_per_mol_K": 437, "strongest_harmonic_infrared_bands_[cm⁻¹,km/mol]": [[878, 216], [901, 181], [1158, 682], [1223, 409], [3034, 165]], "atoms_Å": "Si 0.000 0.000 0.000; F -0.356 -1.402 -0.677; C 0.289 -1.030 2.460; O -0.303 -0.095 1.581; H 1.371 -0.885 2.514; H -0.136 -0.876 3.451; H 0.083 -2.056 2.144; C -2.325 1.150 -0.683; O -0.912 1.147 -0.672; H -2.655 2.027 -1.241; H -2.723 1.208 0.333; H -2.719 0.255 -1.171; C 2.172 0.413 -1.519; O 1.562 0.315 -0.249; H 1.750 1.243 -2.092; H 3.235 0.594 -1.369; H 2.050 -0.512 -2.090"}}, {"species": "MeOH", "name": "methanol", "formula": "CH4O", "smiles": "CO", "spin": "singlet"}], "run_times": ["search over shapes, conformers and spins, with the learned potential OrbMol-v2, 4 runs (2 to 21 atoms): 10 to 108 s each on 4 vCPUs (AMD EPYC).", "PBE0-D3(BJ) relaxations and vibrations, in the DFT code, 2 runs (17 to 21 atoms): 55 to 80 s each on 8 vCPUs (AMD EPYC).", "single points in four functionals, with PBE0's charges and bond orders, in the DFT code, 3 runs (17 to 23 atoms): 45 to 104 s each on 8 vCPUs (AMD EPYC).", "PBE0-D3(BJ) relaxations and vibrations, in the DFT code, 2 runs (2 to 6 atoms): 4 to 16 s each on 4 vCPUs (AMD EPYC).", "single points in four functionals, with PBE0's charges and bond orders, in the DFT code, 2 runs (2 to 6 atoms): 9 to 20 s each on 4 vCPUs (AMD EPYC).", "CCSD(T) in a triple-zeta basis, and MP2 in a quadruple-zeta one, in the DFT code, 2 runs (21 to 23 atoms): 307 to 632 s each on 32 vCPUs (AMD EPYC).", "CCSD(T) in a triple-zeta basis, and MP2 in a quadruple-zeta one, in the DFT code, 2 runs (2 to 6 atoms): 3 to 5 s each on 4 vCPUs (AMD EPYC).", "CCSD(T) in a triple-zeta basis, and MP2 in a quadruple-zeta one, in the DFT code (17 atoms): 157 s on 16 vCPUs (AMD EPYC).", "search for the saddle point, with the learned potential OrbMol-v2 (23 atoms): 645 s on 4 vCPUs (AMD EPYC).", "PBE0-D3(BJ) saddle search and vibrations, in the DFT code (23 atoms): 125 s on 8 vCPUs (AMD EPYC)."]}